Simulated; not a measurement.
{"formula": "Li2YbSnO4", "space_group": "Imm2", "property": "relaxed structure and formation energy", "method": {"name": "r²SCAN", "program": "dft", "known_error": "On oxides and halides in our tests, it missed measured formation enthalpies by 0.07 eV per atom and volumes by 1% on average. Its competing phases and elements may have used any of our builds. Put on one zero, their energies agreed within 0.13 meV per atom in nine of ten, but about one magnetic run in fifty ended in another state."}, "notes": ["A learned potential took the relaxation's first steps, and DFT finished it. No distortion of lower symmetry was looked for, except any that an order of spins or orbitals brings, so the crystal may be unstable against one.", "The values with spin–orbit coupling rest on a further run, with no atom moved and the spins started along c. All the others leave it out.", "The hull is built from a list of measured and predicted phases of these elements, in the same method. Most of those were relaxed by a learned potential and then loosely by DFT, which in a few left the potential's cell as it was.", "The states at the Fermi level are averaged over about 0.1 eV.", "A label such as O1 counts that element's sites, in the structure's order.", "The formation energy is relative to bcc Li, fcc Yb, grey Sn and O₂ molecules.", "Our list of phases has no other structure of this formula, so none was compared.", "r²SCAN binds trivalent Yb too weakly, by about 0.6 eV for each Yb atom beyond its usual error, and divalent YbCl₂ by 0.4, in our tests against measurement. It also puts Yb's filled 4f levels too high, which narrows the gap of a compound of divalent Yb or closes it.", "r²SCAN can give a metal moments that are too large, or that the real one lacks, and can choose the wrong order."], "caution": "Some of these results are doubtful; see the notes after them.", "values": {"formation_energy_eV_per_atom": -2.268, "energy_above_hull_meV_per_atom": 164, "cohesive_energy_eV_per_atom": 4.74, "band_gap_eV": 0.0, "states_at_fermi_level_per_eV_per_atom": 0.44, "unenhanced_sommerfeld_coefficient_mJ_per_K2_per_mol_of_atoms": 1.04, "density_g_per_cm3": 6.67, "volume_Å3_per_atom": 11.5, "magnetic_order": "antiferromagnetic", "kind_of_order_is_decided_in_this_method": false, "net_moment_μB_per_formula_unit": 0.0, "formation_energy_with_spin_orbit_eV_per_atom": -2.272, "band_gap_with_spin_orbit_eV": 0.0, "states_at_fermi_level_with_spin_orbit_per_eV_per_atom": 0.57, "dimensions_of_bonding": 3, "is_polar": true, "nearest_neighbours_Å": {"Li–O": 2.02, "Sn–O": 2.03, "Yb–O": 2.23}, "neighbours": {"Li": "5 O at 2.02 to 2.28 Å [LiO₅ square pyramid]", "Yb": "6 O at 2.23 to 2.58 Å [YbO₆ octahedron, uneven bonds, angles 80 to 100°]", "Sn": "6 O (5 at 2.03 to 2.24 and 1 at 2.86 Å) [SnO₅ square pyramid]", "O1": "2 Li at 2.09 Å, 2 Sn at 2.24 Å and 2 Yb at 2.33 and 2.58 Å", "O2": "2 Sn at 2.05 and 2.86 Å, 2 Li at 2.15 Å and 2 Yb at 2.27 Å", "O3": "3 Li (1 at 2.02 and 2 at 2.28 Å), 1 Sn at 2.03 Å and 1 Yb at 2.23 Å"}, "shortest_distances_of_other_pairs_Å": {"Li–Sn": 3.06, "Li–Yb": 3.07, "Yb–Sn": 3.32, "Li–Li": 3.32}, "lowest_mixture_of_other_formulas": [{"formula": "Li2SnO3", "space_group": "C2/c", "share_of_atoms": 0.5, "formation_energy_eV_per_atom": -2.061}, {"formula": "Yb2O3", "space_group": "Ia-3", "share_of_atoms": 0.312, "formation_energy_eV_per_atom": -3.469, "structure_is_from": "the Materials Project"}, {"formula": "Li8SnO6", "space_group": "R-3", "share_of_atoms": 0.156, "formation_energy_eV_per_atom": -2.032, "structure_is_from": "the Materials Project"}, {"formula": "Sn", "share_of_atoms": 0.031}], "energy_above_that_mixture_meV_per_atom": 164}, "structure": {"cell": {"a": 4.474, "b": 8.368, "c": 4.913}, "sites": [["Li", "4d", 0, 0.2489, 0], ["Yb", "2a", 0, 0, 0.4879], ["Sn", "2b", 0, 0.5, 0.4881], ["O", "2a", 0, 0, 0.9627], ["O", "2b", 0, 0.5, 0.9052], ["O", "4d", 0, 0.2622, 0.4102]], "relaxed_in": "r²SCAN", "before_relaxation": {"source": "a calculated one from the Alexandria database", "space_group": "I-42m", "cell": {"a": 5.293, "c": 6.842}, "sites": [["Li", "4d", 0, 0.5, 0.25], ["Yb", "2a", 0, 0, 0], ["Sn", "2b", 0, 0, 0.5], ["O", "8i", 0.2251, 0.2251, 0.3459]]}}, "notes_on_the_results": {"notes": ["The crystal's relaxation began in space group I-42m with 8 atoms in the primitive cell, and didn't keep that symmetry.", "Through its 5 O, Li shares edges with 3 Yb and 3 Sn, and corners with 8 Li (Li–O–Li 101 to 170°), 1 Yb and 1 Sn. Through its 6 O, Yb shares edges with 6 Li and 4 Sn, and corners with 2 Li, 4 Yb (Yb–O–Yb 159 to 180°) and 2 Sn. Through its 6 O, Sn shares edges with 6 Li and 4 Yb, and corners with 2 Li, 2 Yb and 4 Sn (Sn–O–Sn 174 to 180°).", "The magnetic order is undecided, since the states that were compared may fill their orbitals differently.", "Against the structure on which the magnetic orders were first compared, the lowest one's relaxation strains the crystal by up to 5.6% and shifts atoms by up to 0.23 Å.", "The starting structure's symmetry leaves electrons in a partly filled degenerate level, so strains that split it were tried too, and led to this state.", "Spin–orbit coupling, which the search of orders leaves out, splits an f shell's levels by itself, so the real crystal may gain nothing by distorting.", "With an open 4f shell on Yb, the crystal may really have a gap: in our tests r²SCAN left none in NaYbS₂, to which HSE06 gave 2.2 eV."]}, "run_times": {"relaxation_and_ground_state": ["The learned potential PET-MAD, first guess at the structure, which DFT may not use (8 atoms): 9 s on 4 vCPUs (AMD EPYC).", "r²SCAN single point, 12 runs (spin-polarised): from 9 s (8 atoms, 5×5×5 k-mesh, light settings) to 33 s (8 atoms, 10×10×10 k-mesh) on 4 vCPUs (Intel Xeon), summing to 3.6 min.", "r²SCAN single point, 4 runs (spin-polarised): from 11 s (16 atoms, 108 k-points, light settings) to 26 s (8 atoms, 972 k-points) on 16 vCPUs (Intel Xeon), summing to 69 s.", "r²SCAN relaxation, 6 runs (spin-polarised): from 15 s (8 atoms, 432 k-points, 2 steps) to 2.7 min (16 atoms, 540 k-points, 4 steps) on 16 vCPUs, summing to 8.6 min.", "r²SCAN single point, 2 runs (8 atoms, light settings): 9 s (192 k-points) and 55 s (6×6×6 k-mesh, spin-polarised) on 4 vCPUs (Intel Xeon).", "r²SCAN single point with band energies (16 atoms, 540 k-points, bands at 622 k-points, spin-polarised): 51 s on 16 vCPUs (AMD EPYC).", "r²SCAN single point with density of states (16 atoms, 108 k-points, 864-point k-mesh for the density of states, spin-polarised): 39 s on 16 vCPUs (AMD EPYC).", "r²SCAN+SOC single point with density of states (16 atoms, 108 k-points, 864-point k-mesh for the density of states): 12 min on 16 vCPUs (Intel Xeon).", "Together these used 6.6 vCPU-hours."]}}